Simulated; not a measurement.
{"formula": "Ca2Ir2Ga3Al", "space_group": "Cm", "property": "relaxed structure and formation energy", "method": {"name": "r²SCAN", "program": "dft", "known_error": "On alloys and other crystals with few anions or none in our tests, it missed measured formation enthalpies by 0.05 eV per atom and volumes by 1.5% on average. Its competing phases and elements may have used any of our builds. Put on one zero, their energies agreed within 0.13 meV per atom in nine of ten, but about one magnetic run in fifty ended in another state."}, "notes": ["A learned potential took the relaxation's first steps, and DFT finished it. No distortion of lower symmetry was looked for, except any that an order of spins or orbitals brings, so the crystal may be unstable against one.", "The values with spin–orbit coupling rest on a further run, with no atom moved. All the others leave it out.", "The hull is built from a list of measured and predicted phases of these elements, in the same method. Most of those were relaxed by a learned potential and then loosely by DFT, which in a few left the potential's cell as it was.", "In our tests the cohesive energies of 22 transition metals missed by 0.4 eV per atom on average, and a compound carries its elements' errors in proportion.", "The states at the Fermi level are averaged over about 0.1 eV.", "A label such as Ca1 counts that element's sites, in the structure's order.", "The formation energy is relative to fcc Ca, fcc Ir, α-Ga and fcc Al.", "Our list of phases has no other structure of this formula, so none was compared."], "values": {"formation_energy_eV_per_atom": -0.691, "energy_above_hull_meV_per_atom": 84, "cohesive_energy_eV_per_atom": 4.51, "band_gap_eV": 0.0, "states_at_fermi_level_per_eV_per_atom": 0.47, "unenhanced_sommerfeld_coefficient_mJ_per_K2_per_mol_of_atoms": 1.12, "density_g_per_cm3": 7.46, "volume_Å3_per_atom": 19.51, "magnetic_order": "none", "formation_energy_with_spin_orbit_eV_per_atom": -0.681, "band_gap_with_spin_orbit_eV": 0.0, "states_at_fermi_level_with_spin_orbit_per_eV_per_atom": 0.47, "dimensions_of_bonding": 3, "is_polar": true, "nearest_neighbours_Å": {"Ir–Al": 2.51, "Ir–Ga": 2.54, "Ca–Ir": 2.89}, "neighbours": {"Ca1": "3 Ir (1 at 2.89 and 2 at 3.16 Å), 3 Al (1 at 3.15 and 2 at 3.49 Å), 7 Ga at 3.17 to 3.39 Å and 2 Ca at 3.77 and 3.83 Å", "Ca2": "3 Ir (1 at 2.92 and 2 at 3.13 Å), 8 Ga at 3.16 to 3.43 Å, 2 Al at 3.26 Å and 2 Ca at 3.77 and 3.83 Å", "Ir1": "2 Al at 2.52 Å, 4 Ga (1 at 2.54 and 3 at 2.56 Å) and 3 Ca (1 at 2.89 and 2 at 3.16 Å)", "Ir2": "1 Al at 2.51 Å, 5 Ga (3 at 2.55 and 2 at 2.57 Å) and 3 Ca (1 at 2.92 and 2 at 3.13 Å)", "Ga1": "3 Ir (1 at 2.54 and 2 at 2.57 Å), 1 Ga at 2.78 Å, 2 Al at 2.83 Å and 5 Ca (2 at 3.22, 1 at 3.24 and 2 at 3.43 Å)", "Ga2": "3 Ir (2 at 2.55 and 1 at 2.56 Å), 3 Ga (1 at 2.78 and 2 at 2.92 Å) and 5 Ca (2 at 3.17, 1 at 3.22 and 2 at 3.43 Å)", "Ga3": "3 Ir (1 at 2.55 and 2 at 2.56 Å), 1 Al at 2.76 Å, 2 Ga at 2.92 Å and 5 Ca (2 at 3.16, 1 at 3.25 and 2 at 3.39 Å)", "Al": "3 Ir (1 at 2.51 and 2 at 2.52 Å), 3 Ga (1 at 2.76 and 2 at 2.83 Å) and 5 Ca (1 at 3.15, 2 at 3.26 and 2 at 3.49 Å)"}, "lowest_mixture_of_other_formulas": [{"formula": "Ca2IrGa3", "space_group": "P6_3/mmc", "share_of_atoms": 0.75, "formation_energy_eV_per_atom": -0.687, "structure_is_from": "Alexandria"}, {"formula": "IrAl", "space_group": "Pm-3m", "share_of_atoms": 0.25, "formation_energy_eV_per_atom": -1.037, "structure_is_from": "the Materials Project"}], "energy_above_that_mixture_meV_per_atom": 84}, "structure": {"cell": {"a": 10.533, "b": 4.145, "c": 7.15, "beta": 90.45}, "sites": [["Ca", "2a", 0, 0, 0], ["Ca", "2a", 0.1218, 0, 0.5061], ["Ir", "2a", 0.2739, 0, 0.0044], ["Ir", "2a", 0.8448, 0, 0.5064], ["Ga", "2a", 0.3981, 0, 0.3098], ["Ga", "2a", 0.3988, 0, 0.6984], ["Ga", "2a", 0.7186, 0, 0.8093], ["Al", "2a", 0.7325, 0, 0.1953]], "relaxed_in": "r²SCAN", "before_relaxation": {"source": "a calculated one from the Open Quantum Materials Database", "space_group": "Cm", "cell": {"a": 10.48, "b": 4.183, "c": 7.145, "beta": 90.37}, "sites": [["Ca", "2a", 0, 0, 0], ["Ca", "2a", 0.1292, 0, 0.5036], ["Ir", "2a", 0.2766, 0, 0.0032], ["Ir", "2a", 0.8492, 0, 0.5043], ["Ga", "2a", 0.4099, 0, 0.3061], ["Ga", "2a", 0.4096, 0, 0.6974], ["Ga", "2a", 0.7154, 0, 0.8068], ["Al", "2a", 0.7291, 0, 0.1947]]}}, "notes_on_the_results": {"notes": ["No lower state came from starting with parallel or opposed spins."]}, "run_times": {"relaxation_and_ground_state": ["The learned potential PET-MAD, first guess at the structure, which DFT may not use (8 atoms): 15 s on 4 vCPUs (AMD EPYC).", "r²SCAN single point, 8 runs (8 atoms): from 13 s (72 k-points, spin-polarised) to 31 s (225 k-points, spin-polarised, light settings) on 4 vCPUs (AMD EPYC), summing to 2.6 min.", "r²SCAN single point, 5 runs: from 14 s to 26 s (both of those: 16 atoms, 120 k-points, spin-polarised, light settings) on 16 vCPUs (AMD EPYC), summing to 89 s.", "r²SCAN relaxation (8 atoms, 240 k-points, 7 steps): 18 s on 16 vCPUs (AMD EPYC).", "r²SCAN single point with band energies (8 atoms, 288 k-points, bands at 377 k-points): 16 s on 16 vCPUs (AMD EPYC).", "r²SCAN single point with density of states (8 atoms, 108 k-points, 864-point k-mesh for the density of states): 14 s on 16 vCPUs (AMD EPYC).", "r²SCAN+SOC single point with density of states (8 atoms, 108 k-points, 864-point k-mesh for the density of states): 41 s on 16 vCPUs (AMD EPYC).", "Together these used 59 vCPU-minutes."]}}